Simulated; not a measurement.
{"formula": "Li5Ni3Co2O10", "space_group": "P-1", "property": "magnetic ground state among collinear orders", "method": {"name": "r²SCAN+U (U = 2.4 eV on Ni and 2.3 eV on Co)", "program": "dft", "known_error": "On oxides and halides with a U in our tests, it told rightly whether a magnet has a net moment or is an antiferromagnet in 158 of 184, missed measured ordered moments by 0.3 μB on average, and gave an order to 10 of 11 that really have none. Its competing phases and elements may have used any of our builds. Put on one zero, their energies agreed within 0.13 meV per atom in nine of ten, but about one magnetic run in fifty ended in another state."}, "notes": ["The moments are spins alone, and a site's is that within a sphere whose radius is about 0.4 of its atom's shortest bond.", "A label such as Ni1 counts that element's sites, in the structure's order.", "In our tests on oxides, the gap in r²SCAN with a U missed measured ones by 0.5 eV on average, and was about as often too wide as too narrow."], "caution": "Some of these results are doubtful; see the notes after them.", "structure": {"cell": {"a": 4.974, "b": 4.981, "c": 7.533, "alpha": 109.06, "beta": 101.3, "gamma": 100.72}, "sites": [["Li", "1a", 0, 0, 0], ["Li", "2i", 0.1135, 0.2137, 0.7151], ["Li", "2i", 0.2892, 0.5958, 0.0948], ["Ni", "1f", 0.5, 0, 0.5], ["Ni", "2i", 0.1939, 0.3941, 0.3966], ["Co", "2i", 0.3999, 0.8077, 0.8062], ["O", "2i", 0.0752, 0.6167, 0.8426], ["O", "2i", 0.1763, 0.8098, 0.566], ["O", "2i", 0.284, 0.0098, 0.2621], ["O", "2i", 0.3696, 0.1727, 0.9551], ["O", "2i", 0.4489, 0.4317, 0.6578]], "relaxed_in": "r²SCAN+U (U = 2.4 eV on Ni and 2.3 eV on Co)", "starting_structure": "a calculated one from the Materials Project"}, "values": {"magnetic_order": "antiferromagnetic", "kind_of_order_is_decided_in_this_method": true, "net_moment_μB_per_formula_unit": 0.0, "site_moments_μB": {"Ni1": [1.31, -1.31], "Ni2": [1.6, -1.6], "Co": [1.0, -1.0], "O3": [0.09, -0.09], "O5": [0.05, -0.05], "O2": [0.13, -0.13], "O4": [0.1, -0.1], "O1": [0.06, -0.06]}, "list_of_orders": [{"order": "the ground state's order (spins opposed in all of the Co–Co pairs at 2.77 Å, all of the Ni2–Ni2 pairs at 2.85 Å, none of the Co–Ni2 pairs at 2.86 Å, none of the Co–Ni1 pairs at 2.87 Å, all of the Co–Ni2 pairs at 2.90 Å, none of the Ni1–Ni2 pairs at 3.99 Å and none of the Co–Ni1 pairs at 4.11 Å)", "energy_meV_per_magnetic_atom": -9.7}, {"order": "spins opposed in none of the Co–Co pairs at 2.77 Å, all of the Ni2–Ni2 pairs at 2.85 Å, none of the Co–Ni2 pairs at 2.86 Å, none of the Co–Ni1 pairs at 2.87 Å, all of the Co–Ni2 pairs at 2.90 Å, none of the Ni1–Ni2 pairs at 3.99 Å and none of the Co–Ni1 pairs at 4.11 Å", "energy_meV_per_magnetic_atom": -8.1}, {"order": "spins opposed in all of the Co–Co pairs at 2.77 Å, all of the Ni2–Ni2 pairs at 2.85 Å, all of the Co–Ni2 pairs at 2.86 Å, all of the Co–Ni1 pairs at 2.87 Å, all of the Co–Ni2 pairs at 2.90 Å, none of the Ni1–Ni2 pairs at 3.99 Å and none of the Co–Ni1 pairs at 4.11 Å", "energy_meV_per_magnetic_atom": -3.2}, {"order": "parallel spins", "energy_meV_per_magnetic_atom": 0}, {"order": "Co opposed to Ni (spins opposed in none of the Co–Co pairs at 2.77 Å, none of the Ni2–Ni2 pairs at 2.85 Å, all of the Co–Ni2 pairs at 2.86 Å, all of the Co–Ni1 pairs at 2.87 Å, all of the Co–Ni2 pairs at 2.90 Å, none of the Ni1–Ni2 pairs at 3.99 Å and all of the Co–Ni1 pairs at 4.11 Å)", "energy_meV_per_magnetic_atom": 5.1}, {"order": "spins opposed in all of the Co–Co pairs at 2.77 Å, all of the Ni2–Ni2 pairs at 2.85 Å, none of the Co–Ni2 pairs at 2.86 Å, all of the Co–Ni1 pairs at 2.87 Å, all of the Co–Ni2 pairs at 2.90 Å, all of the Ni1–Ni2 pairs at 3.99 Å and all of the Co–Ni1 pairs at 4.11 Å", "energy_meV_per_magnetic_atom": 47}]}, "ground_state": {"method": "r²SCAN+U", "program": "dft", "energy_above_hull_meV_per_atom": 43}, "notes_on_the_results": {"notes": ["By their coarse meshes of k-points, the list's energies can be several meV off.", "The crystal's relaxation began in space group P1 with 20 atoms in the primitive cell, and ended within 0.03 Å of the higher symmetry of space group P-1.", "Another structure of this formula, one from the Materials Project in space group P2/m, lies 32 meV per atom below the crystal.", "Spins are opposed in all of the Co–Co pairs at 2.77 Å and in all of the Ni2–Ni2 pairs at 2.85 Å. The pairs that O bridges at over 140° are Ni–O–Ni at 3.99 Å (173°), all parallel; and Co–O–Ni at 4.11 Å (177°), all parallel.", "This is the lowest state found from 46 collinear starts. The list's distances and energies, per Ni or Co atom, are from rougher runs with fewer k-points, on the structure relaxed from parallel spins. With the two compared states relaxed and with the full k-points, this state lies 10.0 meV per Ni or Co atom below parallel spins. The list leaves out further states, from −3.0 up.", "The electrons with a U may settle in several states, and this is the lowest that a search found in this cell. A run that starts from free atoms' orbitals, with high parallel spins, ends instead in a metal with moments of 2.4 μB. That lies 75 meV per atom above the lowest state that a search of the orbitals finds, with both on a starting guess that a learned potential had relaxed and DFT hadn't."]}}